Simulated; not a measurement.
{"formula": "RbK2InCl4", "space_group": "P2/m", "property": "effective masses", "method": {"name": "r²SCAN+rVV10 without spin–orbit coupling or phonons, as the bare bands' conductivity masses, averaged over each edge's carriers at 300 K", "program": "The DFT code and BoltzTraP2 26.3.1", "known_error": "We have no test on bands as narrow as its holes', whose masses depend strongly on the functional, and whose real carriers often hop as small polarons, while in our tests the electrons' masses of 12 semiconductors were 8% off HSE06's."}, "notes": ["A carrier's mass is the harmonic mean over directions.", "The distance to the next band is the least at one k-point, among the states within 0.1 eV of the edge.", "Coordinates of k are in the reciprocal axes of the conventional cell.", "The remaining notes are on the crystal's structure and ground state.", "The gap of a halide in r²SCAN+rVV10 is typically 25 to 35% too narrow, by our tests."], "values": {"electron_mass_mₑ": 0.75, "electron_masses_by_direction_mₑ": {"along b": 0.55, "at 2° from the normal to the ab plane": 0.75, "at 2° from a": 1.1}, "electron_density_of_states_mass_mₑ": 0.74, "effective_density_of_conduction_states_at_300_K_per_cm3": 1.6e+19, "conduction_bottom_at": "zone-boundary point k = (0.5, 0, 0)", "distance_to_the_next_conduction_band_eV": 0.73, "hole_mass_mₑ": 6.5, "hole_masses_by_direction_mₑ": {"along c": 4.0, "along b": 6.9, "normal to the bc plane": 14}, "hole_density_of_states_mass_mₑ": 9.5, "effective_density_of_valence_states_at_300_K_per_cm3": 7.4e+20, "valence_top_at": "zone-boundary point k = (0.5, 0.5, 0)", "distance_to_the_next_valence_band_eV": 1.63}, "structure": {"cell": {"a": 7.714, "b": 4.464, "c": 7.82, "beta": 109.2}, "sites": [["Rb", "1a", 0, 0, 0], ["K", "1f", 0, 0.5, 0.5], ["K", "1g", 0.5, 0, 0.5], ["In", "1e", 0.5, 0.5, 0], ["Cl", "2m", 0.2492, 0, 0.7394], ["Cl", "2n", 0.2574, 0.5, 0.2618]], "relaxed_in": "r²SCAN+rVV10", "starting_structure": "a calculated one from the Alexandria database"}, "ground_state": {"method": "r²SCAN+rVV10", "program": "dft", "energy_above_hull_meV_per_atom": 53, "magnetic_order": "none"}, "run_times": {"this_property": ["r²SCAN+rVV10 single point with band energies, 5 runs (8 atoms, 36 k-points): from 4 s (bands at 72 k-points) to 7 s (bands at 320 k-points) on 16 vCPUs (AMD EPYC), summing to 25 s.", "BoltzTraP2, band interpolation and Boltzmann transport (8 atoms, 2 bands, 585 irreducible k-points): 5 s on 4 vCPUs (Intel Xeon).", "Together these used 7.0 vCPU-minutes."]}}